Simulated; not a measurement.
{"formula": "C10H8ClN", "space_group": "Pca2_1", "property": "effective masses", "method": {"name": "r²SCAN+rVV10 without spin–orbit coupling or phonons, as the bare bands' conductivity masses, averaged over each edge's carriers at 300 K", "program": "The DFT code and BoltzTraP2 26.3.1"}, "notes": ["A carrier's mass is the harmonic mean over directions.", "The distance to the next band is the least at one k-point, among the states within 0.1 eV of the edge.", "Coordinates of k are in the reciprocal axes of the conventional cell.", "The remaining notes are on the crystal's structure and ground state.", "In a crystal of molecules, the gap in r²SCAN+rVV10 was typically 35 to 45% narrower than by G₀W₀ in our tests."], "structure": {"cell": {"a": 12.311, "b": 5.017, "c": 13.023}, "sites": [["C", "4a", 0.0687, 0.1472, 0], ["C", "4a", 0.0712, 0.0946, 0.1059], ["C", "4a", 0.1048, 0.3203, 0.3618], ["C", "4a", 0.1339, 0.0065, 0.9339], ["C", "4a", 0.1402, 0.9045, 0.1448], ["C", "4a", 0.1584, 0.4211, 0.5448], ["C", "4a", 0.1695, 0.4751, 0.4384], ["C", "4a", 0.2049, 0.8044, 0.9698], ["C", "4a", 0.208, 0.759, 0.078], ["C", "4a", 0.2188, 0.5628, 0.614], ["H", "4a", 0.0148, 0.2984, 0.97], ["H", "4a", 0.018, 0.2072, 0.1561], ["H", "4a", 0.0192, 0.3797, 0.3629], ["H", "4a", 0.1072, 0.1073, 0.3789], ["H", "4a", 0.102, 0.2677, 0.5697], ["H", "4a", 0.1366, 0.3545, 0.2851], ["H", "4a", 0.1448, 0.8635, 0.2265], ["H", "4a", 0.2124, 0.5292, 0.6961], ["N", "4a", 0.2343, 0.6628, 0.4024], ["Cl", "4a", 0.1274, 0.0732, 0.8035]], "relaxed_in": "r²SCAN+rVV10", "starting_structure": "a measured one from the Crystallography Open Database"}, "values": {"electron_mass_mₑ": 4.8, "electron_masses_by_direction_mₑ": {"along b": 1.9, "along c": 14, "along a": 41}, "electron_density_of_states_mass_mₑ": 6.6, "effective_density_of_conduction_states_at_300_K_per_cm3": 4.2e+20, "conduction_bottom_at": "zone-boundary point k = (0, 0.5, 0)", "distance_to_the_next_conduction_band_eV": 0.0, "hole_mass_mₑ": 6.6, "hole_masses_by_direction_mₑ": {"along c": 3.0, "along b": 11, "along a": 46}, "hole_density_of_states_mass_mₑ": 10, "effective_density_of_valence_states_at_300_K_per_cm3": 8.2e+20, "valence_top_at": "zone-boundary point k = (0.5, 0.5, 0)", "distance_to_the_next_valence_band_eV": 0.0}, "ground_state": {"method": "r²SCAN+rVV10", "program": "dft", "energy_above_hull_meV_per_atom": 237, "magnetic_order": "none"}, "notes_on_the_results": {"notes": ["The valence band comes within 0.02 eV of its top at the zone-boundary point k = (0, 0.5, 0) too.", "Two bands meet at the valence top, to within 5 meV.", "The remaining notes are on the crystal's structure and ground state.", "Its volume ends 5% smaller than in the measured structure from which it began. The calculation leaves out thermal and zero-point expansion."], "on_the_method": {"known_error": "We have no test on crystals of molecules or on bands as narrow as its electrons' and holes', whose masses depend strongly on the functional, and whose real carriers often hop as small polarons."}}, "run_times": {"this_property": ["r²SCAN+rVV10 single point with band energies, 7 runs (80 atoms, 12 k-points): from 11 s (bands at 1 k-point) to 3.2 min (bands at 320 k-points) on 16 vCPUs, summing to 9.1 min.", "BoltzTraP2, band interpolation and Boltzmann transport (80 atoms, 10 bands, 254 irreducible k-points): 8 s on 4 vCPUs (AMD EPYC).", "Together these used 2.4 vCPU-hours."]}}